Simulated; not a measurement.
{"formula": "PtHg2", "space_group": "P4/mmm", "property": "electric field gradients and quadrupole couplings", "method": {"name": "r²SCAN", "program": "dft", "known_error": "These runs use's own PAW data, which differ from the ground state's."}, "notes": ["The gradients are for atoms at rest. Vzz is the tensor's principal value of largest size. A coupling is the size of eQVzz/h, for the isotope's tabulated quadrupole moment Q (Stone, IAEA, INDC(NDS)-0833, 2021).", "Spin–orbit coupling is left out, which can move the gradients at and beside Pt and Hg. In our tests it moved some heavy elements' by next to nothing, and Bi's in Bi₂Se₃ by over half.", "We haven't compared a gradient at Pt and Hg with measurement, so the known error doesn't cover it."], "caution": "Some of these results are doubtful; see the notes after them.", "structure": {"cell": {"a": 4.766, "c": 2.951}, "sites": [["Pt", "1a", 0, 0, 0], ["Hg", "2e", 0, 0.5, 0.5]], "relaxed_in": "r²SCAN", "starting_structure": "a measured one from the Crystallography Open Database"}, "values": {"sites": {"Pt": {"Vzz_1e21_V_per_m2": -8.51, "asymmetry": 0.0}, "Hg": {"Vzz_1e21_V_per_m2": 48.6, "asymmetry": 0.51, "Vzz_axis": "at right angles to c", "isotope": "201Hg", "quadrupole_coupling_size_MHz": 455, "highest_NQR_line_MHz": 237}}}, "ground_state": {"method": "r²SCAN", "program": "dft", "energy_above_hull_meV_per_atom": 19, "magnetic_order": "none"}, "notes_on_the_results": {"notes": ["The gradient at Pt is what is left of large parts that cancel.", "At Pt, a coarser mesh of k-points may change the gradient by up to a quarter, or by 0.04 × 10²¹ V/m² where it is small."]}, "run_times": {"this_property": ["r²SCAN single point with electric field gradients (3 atoms, 15,200 k-points): 4.1 min on 4 vCPUs (Intel Xeon).", "r²SCAN single point with electric field gradients on a coarser k-mesh as a check (3 atoms, 5,472 k-points): 14 s on 4 vCPUs (Intel Xeon).", "Together these used 17 vCPU-minutes."]}}